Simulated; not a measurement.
{"formula": "LuNiSb", "space_group": "F-43m", "property": "band gap under pressure", "method": {"name": "r²SCAN, from cells of slightly less and more volume with the shape and atoms relaxed, at 0 K", "program": "dft", "known_error": "In our tests of r²SCAN on nine mostly stiff crystals without moments, the gap's dE/d ln V was on average 1.0 eV from the measured one and its dE/dP 7 meV per GPa, though a soft crystal's error per GPa can be many times that."}, "notes": ["The slopes leave out spin–orbit coupling, which can change them."], "caution": "Some of these results are doubtful; see the notes after them.", "structure": {"cell": {"a": 6.225}, "sites": [["Lu", "4a", 0, 0, 0], ["Ni", "4c", 0.25, 0.25, 0.25], ["Sb", "4b", 0.5, 0.5, 0.5]], "relaxed_in": "r²SCAN", "starting_structure": "a measured one from the Crystallography Open Database"}, "values": {"gap_slope_with_pressure_meV_per_GPa": 4.4, "gap_slope_with_log_volume_eV": -0.47, "least_direct_gap_slope_with_log_volume_eV": -2.12, "hydrostatic_bulk_modulus_GPa": 105}, "ground_state": {"method": "r²SCAN", "program": "dft", "energy_above_hull_meV_per_atom": 0, "band_gap_eV": 0.31, "band_gap_with_spin_orbit_eV": 0.29, "magnetic_order": "none"}, "notes_on_the_results": {"notes": ["With 1% less and more volume (steps of 0.01 in ln V), and the shape and atoms relaxed, the pressure changes by +1.08 and −1.03 GPa, which is a bulk modulus of 105 GPa.", "The r²SCAN gap changes by +5 meV when squeezed and by −5 meV when stretched, so dE/d ln V is −0.47 eV and dE/dP is 4.4 meV per GPa.", "The least direct gap changes by +21 meV when squeezed and by −21 meV when stretched, so its dE/d ln V is −2.12 eV and its dE/dP is 20.1 meV per GPa.", "A slope of under 1 eV in the volume is within the method's error, so even its sign is unsure.", "The remaining notes are on the crystal's structure and ground state.", "Without spin–orbit coupling, a narrow gap in r²SCAN of a compound of Sb, Te, Hg or Tl can be too wide as well as too narrow."]}, "run_times": {"this_property": ["r²SCAN relaxation in a fixed cell, 3 runs (3 atoms, 9×9×9 k-mesh, 1 step): 6 to 7 s each on 4 vCPUs (AMD EPYC), summing to 19 s.", "r²SCAN single point with band energies, 3 runs (3 atoms, 7×7×7 k-mesh, bands at 34 k-points): 5 to 7 s each on 4 vCPUs (AMD EPYC), summing to 18 s.", "Together these used 2.5 vCPU-minutes."]}}